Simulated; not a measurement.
{"formula": "Ba2Ir2GaSn3", "space_group": "Cm", "property": "electric field gradients and quadrupole couplings", "method": {"name": "r²SCAN", "program": "dft", "known_error": "These runs use's own PAW data, which differ from the ground state's."}, "notes": ["The gradients are for atoms at rest. Vzz is the tensor's principal value of largest size. A coupling is the size of eQVzz/h, for the isotope's tabulated quadrupole moment Q (Stone, IAEA, INDC(NDS)-0833, 2021). A site's number counts its element's sites in the structure's order.", "Spin–orbit coupling is left out, which can move the gradients at and beside Ir and Sn. In our tests it moved some heavy elements' by next to nothing, and Bi's in Bi₂Se₃ by over half."], "caution": "Some of these results are doubtful; see the notes after them.", "values": {"sites": {"Ba1": {"Vzz_1e21_V_per_m2": -12.6, "asymmetry": 0.75, "isotope": "137Ba", "quadrupole_coupling_size_MHz": 72.2, "highest_NQR_line_MHz": 39.3}, "Ba2": {"Vzz_1e21_V_per_m2": -12.1, "asymmetry": 0.88, "isotope": "137Ba", "quadrupole_coupling_size_MHz": 69.1, "highest_NQR_line_MHz": 38.8}, "Ir1": {"Vzz_1e21_V_per_m2": -11.8, "asymmetry": 0.71, "Vzz_axis": "along b", "isotope": "191Ir", "quadrupole_coupling_size_MHz": 232, "highest_NQR_line_MHz": 126}, "Ir2": {"Vzz_1e21_V_per_m2": 10.2, "asymmetry": 0.85, "Vzz_axis": "at 54° to its shortest bond (to Ga)", "isotope": "191Ir", "quadrupole_coupling_size_MHz": 202, "highest_NQR_line_MHz": 113}, "Ga": {"Vzz_1e21_V_per_m2": 11.1, "asymmetry": 0.03, "isotope": "69Ga", "quadrupole_coupling_size_MHz": 46.1, "highest_NQR_line_MHz": 23.1}, "Sn1": {"Vzz_1e21_V_per_m2": 11.6, "asymmetry": 0.18}, "Sn2": {"Vzz_1e21_V_per_m2": 4.1, "asymmetry": 0.98}, "Sn3": {"Vzz_1e21_V_per_m2": 10.7, "asymmetry": 0.47}}}, "structure": {"cell": {"a": 12.633, "b": 4.365, "c": 7.55, "beta": 90.28}, "sites": [["Ba", "2a", 0, 0, 0], ["Ba", "2a", 0.1082, 0, 0.5121], ["Ir", "2a", 0.2645, 0, 0.9859], ["Ir", "2a", 0.8261, 0, 0.4972], ["Ga", "2a", 0.7403, 0, 0.8047], ["Sn", "2a", 0.3805, 0, 0.2968], ["Sn", "2a", 0.3873, 0, 0.6945], ["Sn", "2a", 0.713, 0, 0.1845]], "relaxed_in": "r²SCAN", "starting_structure": "a calculated one from the Open Quantum Materials Database"}, "ground_state": {"method": "r²SCAN", "program": "dft", "energy_above_hull_meV_per_atom": 46, "magnetic_order": "none"}, "notes_on_the_results": {"notes": ["By Löwdin's projections in the DFT code, Ir1's d orbitals hold 8.21 electrons, and dxy + dx²−y² − (dxz + dyz)/2 − dz² is +0.02, with z along the axis of Vzz; Ir2's d orbitals hold 8.22 electrons, and dxy + dx²−y² − (dxz + dyz)/2 − dz² is −0.11, with z along the axis of Vzz. These counts move charge from anions to cations, so they compare only between sites with like neighbours, and to about 0.03 electron. A positive imbalance makes Vzz more positive, but uneven p orbitals, which aren't counted, often outweigh it.", "The gradient at Ir1 and Ir2 is less sure than the known error says.", "At Ba1, Ba2, Ga, Sn1, Sn2 and Sn3, a coarser mesh of k-points may change the gradient by up to a quarter, or by 0.04 × 10²¹ V/m² where it is small.", "Where the asymmetry is near 1, Vzz's sign and axis say little."]}, "run_times": {"this_property": ["r²SCAN single point with electric field gradients (8 atoms, 1,920 k-points): 50 s on 16 vCPUs (Intel Xeon).", "r²SCAN single point with electric field gradients on a coarser k-mesh as a check (8 atoms, 900 k-points): 3.5 min on 4 vCPUs (Intel Xeon).", "r²SCAN single point (8 atoms, 432 k-points): 24 s on 16 vCPUs (AMD EPYC).", "Together these used 34 vCPU-minutes."]}}